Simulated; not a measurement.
{"formula": "C14H28CuN2O12S2", "space_group": "P-1", "property": "electric field gradients and quadrupole couplings", "method": {"name": "r²SCAN+rVV10", "program": "dft", "known_error": "In our tests on 74 crystals, none a known magnet or with a U, 83 quadrupole couplings lay typically 10% from the measured ones, but small ones can be far off, and in four salts with nearly degenerate d orbitals Fe's Mössbauer splittings were mostly 1.6 to 3 times too large."}, "notes": ["The gradients are for atoms at rest. Vzz is the tensor's principal value of largest size. A coupling is the size of eQVzz/h, for the isotope's tabulated quadrupole moment Q (Stone, IAEA, INDC(NDS)-0833, 2021). A site's number counts its element's sites in the structure's order.", "The gradients are those of the magnetic state, whose order, uneven filling of the orbitals or slight distortion can give a site a gradient or an asymmetry that the structure's symmetry forbids. Where it makes a site's atoms differ, the largest is given. An NQR line leaves out the hyperfine field of that order, which would split it.", "Our tests had no ²H, and no ¹⁴N in a molecule. Where water or a CH₃, NH₃ or NH₄ group turns, a measured coupling is an average, and can be far smaller.", "The remaining notes are on the crystal's structure and ground state.", "r²SCAN binds monovalent Cu in oxides too weakly against divalent Cu and the metal, by about 0.1 eV for each Cu atom in our test against measurement. So it makes Cu₂O unstable against CuO and Cu, though the real one is stable.", "Without a U, the gap in r²SCAN+rVV10 of a compound with moments on an open d shell can be several times too narrow.", "r²SCAN+rVV10 can choose the wrong magnetic order, or give one to a crystal that really has none."], "caution": "The crystal's structure or ground state is in some doubt; see the notes after the results.", "structure": {"cell": {"a": 6.485, "b": 8.125, "c": 11.021, "alpha": 79.02, "beta": 76.04, "gamma": 72.86}, "sites": [["N", "2i", 0.3257, 0.5855, 0.81], ["H", "2i", 0.002, 0.5728, 0.5827], ["H", "2i", 0.0828, 0.2134, 0.6048], ["H", "2i", 0.1707, 0.6701, 0.8314], ["H", "2i", 0.1564, 0.9826, 0.2974], ["H", "2i", 0.1586, 0.6801, 0.0918], ["H", "2i", 0.2445, 0.4203, 0.7161], ["H", "2i", 0.3014, 0.1387, 0.9021], ["H", "2i", 0.3511, 0.7747, 0.054], ["H", "2i", 0.3425, 0.4859, 0.8837], ["H", "2i", 0.3792, 0.9584, 0.8492], ["H", "2i", 0.4412, 0.6543, 0.8012], ["H", "2i", 0.4282, 0.2536, 0.4329], ["H", "2i", 0.4804, 0.9652, 0.385], ["H", "2i", 0.5219, 0.4314, 0.6716], ["Cu", "1a", 0, 0, 0], ["C", "2i", 0.0599, 0.778, 0.4335], ["C", "2i", 0.1078, 0.6578, 0.5378], ["C", "2i", 0.194, 0.8887, 0.3782], ["C", "2i", 0.2931, 0.6444, 0.5857], ["C", "2i", 0.3513, 0.5079, 0.6932], ["C", "2i", 0.3761, 0.8787, 0.4279], ["C", "2i", 0.4266, 0.7565, 0.5304], ["O", "2i", 0.0801, 0.1867, 0.1246], ["O", "2i", 0.14, 0.468, 0.122], ["O", "2i", 0.1897, 0.7941, 0.0773], ["O", "2i", 0.2481, 0.0554, 0.8711], ["O", "2i", 0.3768, 0.2742, 0.9718], ["O", "2i", 0.4013, 0.2062, 0.1922], ["S", "2i", 0.2459, 0.2854, 0.105]], "relaxed_in": "r²SCAN+rVV10", "starting_structure": "a measured one from the Crystallography Open Database"}, "values": {"sites": {"N": {"Vzz_1e21_V_per_m2": 2.54, "asymmetry": 0.24, "isotope": "14N", "quadrupole_coupling_size_MHz": 1.25, "highest_NQR_line_MHz": 1.02}, "H1": {"Vzz_1e21_V_per_m2": 2.85, "asymmetry": 0.07, "isotope": "2H", "quadrupole_coupling_size_MHz": 0.197, "highest_NQR_line_MHz": 0.151}, "H2": {"Vzz_1e21_V_per_m2": 2.88, "asymmetry": 0.05, "isotope": "2H", "quadrupole_coupling_size_MHz": 0.199, "highest_NQR_line_MHz": 0.152}, "H3": {"Vzz_1e21_V_per_m2": 2.45, "asymmetry": 0.04, "isotope": "2H", "quadrupole_coupling_size_MHz": 0.169, "highest_NQR_line_MHz": 0.129}, "H4": {"Vzz_1e21_V_per_m2": 2.8, "asymmetry": 0.05, "isotope": "2H", "quadrupole_coupling_size_MHz": 0.193, "highest_NQR_line_MHz": 0.148}, "H5": {"Vzz_1e21_V_per_m2": 3.36, "asymmetry": 0.14, "isotope": "2H", "quadrupole_coupling_size_MHz": 0.232, "highest_NQR_line_MHz": 0.182}, "H6": {"Vzz_1e21_V_per_m2": 2.71, "asymmetry": 0.07, "isotope": "2H", "quadrupole_coupling_size_MHz": 0.187, "highest_NQR_line_MHz": 0.143}, "H7": {"Vzz_1e21_V_per_m2": 3.07, "asymmetry": 0.13, "isotope": "2H", "quadrupole_coupling_size_MHz": 0.212, "highest_NQR_line_MHz": 0.166}, "H8": {"Vzz_1e21_V_per_m2": 3.07, "asymmetry": 0.15, "isotope": "2H", "quadrupole_coupling_size_MHz": 0.212, "highest_NQR_line_MHz": 0.167}, "H9": {"Vzz_1e21_V_per_m2": 2.68, "asymmetry": 0.03, "isotope": "2H", "quadrupole_coupling_size_MHz": 0.186, "highest_NQR_line_MHz": 0.141}, "H10": {"Vzz_1e21_V_per_m2": 3.02, "asymmetry": 0.12, "isotope": "2H", "quadrupole_coupling_size_MHz": 0.208, "highest_NQR_line_MHz": 0.162}, "H11": {"Vzz_1e21_V_per_m2": 2.53, "asymmetry": 0.03, "isotope": "2H", "quadrupole_coupling_size_MHz": 0.175, "highest_NQR_line_MHz": 0.132}, "H12": {"Vzz_1e21_V_per_m2": 2.81, "asymmetry": 0.07, "isotope": "2H", "quadrupole_coupling_size_MHz": 0.195, "highest_NQR_line_MHz": 0.149}, "H13": {"Vzz_1e21_V_per_m2": 2.89, "asymmetry": 0.05, "isotope": "2H", "quadrupole_coupling_size_MHz": 0.199, "highest_NQR_line_MHz": 0.152}, "H14": {"Vzz_1e21_V_per_m2": 2.65, "asymmetry": 0.06, "isotope": "2H", "quadrupole_coupling_size_MHz": 0.183, "highest_NQR_line_MHz": 0.14}, "Cu": {"Vzz_1e21_V_per_m2": -16.4, "asymmetry": 0.06, "Vzz_axis": "at 86° to its shortest bond (to O)", "isotope": "63Cu", "quadrupole_coupling_size_MHz": 87.3, "highest_NQR_line_MHz": 43.7}, "C1": {"Vzz_1e21_V_per_m2": 3.04, "asymmetry": 0.17}, "C2": {"Vzz_1e21_V_per_m2": 2.88, "asymmetry": 0.21}, "C3": {"Vzz_1e21_V_per_m2": 3.41, "asymmetry": 0.09}, "C4": {"Vzz_1e21_V_per_m2": 2.35, "asymmetry": 0.62}, "C5": {"Vzz_1e21_V_per_m2": 3.71, "asymmetry": 0.26}, "C6": {"Vzz_1e21_V_per_m2": 3.12, "asymmetry": 0.09}, "C7": {"Vzz_1e21_V_per_m2": 2.75, "asymmetry": 0.22}, "O1": {"Vzz_1e21_V_per_m2": 13.3, "asymmetry": 0.12, "isotope": "17O", "quadrupole_coupling_size_MHz": 8.25, "highest_NQR_line_MHz": 2.47}, "O2": {"Vzz_1e21_V_per_m2": 13.5, "asymmetry": 0.09, "isotope": "17O", "quadrupole_coupling_size_MHz": 8.35, "highest_NQR_line_MHz": 2.5}, "O3": {"Vzz_1e21_V_per_m2": -14.0, "asymmetry": 0.52, "isotope": "17O", "quadrupole_coupling_size_MHz": 8.66, "highest_NQR_line_MHz": 2.48}, "O4": {"Vzz_1e21_V_per_m2": -12.0, "asymmetry": 0.64, "isotope": "17O", "quadrupole_coupling_size_MHz": 7.43, "highest_NQR_line_MHz": 2.09}, "O5": {"Vzz_1e21_V_per_m2": 13.4, "asymmetry": 0.08, "isotope": "17O", "quadrupole_coupling_size_MHz": 8.27, "highest_NQR_line_MHz": 2.48}, "O6": {"Vzz_1e21_V_per_m2": 13.3, "asymmetry": 0.07, "isotope": "17O", "quadrupole_coupling_size_MHz": 8.24, "highest_NQR_line_MHz": 2.47}, "S": {"Vzz_1e21_V_per_m2": 1.86, "asymmetry": 0.28, "isotope": "33S", "quadrupole_coupling_size_MHz": 3.12, "highest_NQR_line_MHz": 1.58}}}, "ground_state": {"method": "r²SCAN+rVV10", "program": "dft", "energy_above_hull_meV_per_atom": 133, "magnetic_order": "ferromagnetic", "kind_of_order_is_decided_in_this_method": false}, "notes_on_the_results": {"notes": ["By Löwdin's projections, Cu's d orbitals hold 9.23 electrons, and dxy + dx²−y² − (dxz + dyz)/2 − dz² is −0.68, with z along the axis of Vzz. These counts move charge from anions to cations, so they compare only between sites with like neighbours, and to about 0.03 electron. A positive imbalance makes Vzz more positive, but uneven p orbitals, which aren't counted, often outweigh it.", "The remaining notes are on the crystal's structure and ground state.", "The magnetic order is undecided, since the lowest states are too close to rank with confidence."]}, "run_times": {"this_property": ["r²SCAN+rVV10 single point with electric field gradients (59 atoms, 90 k-points, spin-polarised): 1.8 min on 16 vCPUs (AMD EPYC).", "r²SCAN+rVV10 single point (59 atoms, 90 k-points, spin-polarised): 1.8 min on 16 vCPUs (AMD EPYC).", "Together these used 57 vCPU-minutes."]}}